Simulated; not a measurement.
{"formula": "Y2Mo2O7", "space_group": "I4_1/a", "property": "surface energy and band edges", "of": {"face": "(1 1 2)", "terminations": ["YMoO3, with 2 O at 1.55 Å beneath it as cut", "2 O, with YMo at 0.27 Å beneath it as cut"]}, "method": {"name": "r²SCAN+U (U = 2.7 eV on Mo) on a slab", "program": "dft"}, "notes": ["Those differ slightly, which adds to the error of any difference between the runs, and can by itself fail a check.", "The cut breaks 10.7 Y–O (2.23 to 2.53 Å) and 8.0 Mo–O (2.00 to 2.07 Å) bonds per nm², for the two new faces together.", "The slab's two sides differ, so its energy and stress are their means, and any pair of numbers is in the order of the terminations.", "In the slab's middle, the orbitals that have a U started from the crystal's own filling. Near its faces they went on from a thinner slab's, which had started from that too. The free atoms were slightly shaken. The outer ions' other fillings weren't searched, and one may lie lower.", "The slab is bare and stoichiometric. A learned potential (PET-OMat) chose its cut and starting positions, from which r²SCAN+U relaxed it, with its middle held.", "The remaining notes are on the crystal's structure and ground state.", "The gap in r²SCAN+U may be too narrow, but a U on Mo or W can also open a gap in a crystal that is really a metal.", "r²SCAN+U can choose the wrong magnetic order, or give one to a crystal that really has none.", "With a U, an order of the d orbitals can distort a crystal far more than it really does."], "caution": "Some of these results are doubtful; see the notes after them.", "structure": {"origin_choice": 2, "cell": {"a": 7.288, "c": 10.278}, "sites": [["Y", "8c", 0, 0, 0], ["Mo", "8d", 0, 0, 0.5], ["O", "4a", 0, 0.25, 0.125], ["O", "8e", 0, 0.25, 0.4129], ["O", "16f", 0.2102, 0.0337, 0.6334]], "relaxed_in": "r²SCAN+U (U = 2.7 eV on Mo)", "starting_structure": "a measured one from the Crystallography Open Database", "slab": {"atoms": 110, "thickness_A": 18.2, "surface_cell": {"a": 7.28, "b": 10.31, "gamma": 90.0}}}, "values": {"mean_surface_energy_J_per_m2": null, "ionisation_energy_eV": null, "electron_affinity_eV": null}, "ground_state": {"method": "r²SCAN+U", "program": "dft", "energy_above_hull_meV_per_atom": 0, "magnetic_order": "ferromagnetic"}, "notes_on_the_results": {"notes": ["The slab, or the cell that it's set against, may not have kept the crystal's state of spins and orbitals. So its figures are unreliable, and none is given as a value.", "The remaining notes are on the crystal's structure and ground state.", "The crystal's relaxation began in space group Fd-3m with 22 atoms in the primitive cell, and didn't keep that symmetry.", "The gap depends on the magnetic order: on the k-points of the final runs in r²SCAN+U, an order with opposed spins at +9.6 meV per Mo has a gap about 0.3 eV wider than the given order's."], "on_the_method": {"known_error": "None applies, since it gives no value."}}, "run_times": {"this_property": ["The learned potential PET-OMat, first guess at the structure, which DFT may not use (22 atoms): 10 s on 4 vCPUs (Intel Xeon).", "The learned potential PET-OMat, screening and relaxations of candidate slabs, 6 runs: from 13 s (at most 96 atoms) to 5.0 min (at most 96 atoms, 8 faces) on 16 vCPUs (AMD EPYC), summing to 14 min.", "r²SCAN+U single point, 14 runs (spin-polarised): from 20 s (22 atoms, 96 k-points) to 21 min (110 atoms, 12 k-points, cell with vacuum) on 16 vCPUs (AMD EPYC), summing to 58 min.", "r²SCAN+U single point, 7 runs (spin-polarised, cell with vacuum): from 12 min (110 atoms, 12 k-points) to 77 min (110 atoms, 48 k-points) on 32 vCPUs, summing to 4.9 h.", "r²SCAN+U single point, with its SCF unconverged (110 atoms, 12 k-points, spin-polarised, cell with vacuum): 40 min on 32 vCPUs (AMD EPYC).", "r²SCAN+U single point, 4 runs (spin-polarised, cell with vacuum): from 30 min to 4.1 h (both of those: 110 atoms, 12 k-points) on 32 vCPUs, summing to 8.9 h.", "r²SCAN+U relaxation in a fixed cell, 5 runs (spin-polarised): from 76 s (22 atoms, 120 k-points, 7 steps) to 15 min (110 atoms, 12 k-points, cell with vacuum, 11 steps) on 16 vCPUs (AMD EPYC), summing to 37 min.", "r²SCAN+U single point with band energies (110 atoms, 12 k-points, bands at 17 k-points, spin-polarised, cell with vacuum): 6.2 min on 16 vCPUs (AMD EPYC).", "r²SCAN+U single point with band energies, 2 runs (22 atoms, bands at 1 k-point, spin-polarised): 10 s (3×3×3 k-mesh) and 16 s (4×4×4 k-mesh) on 4 vCPUs (AMD EPYC).", "HSE06 single point with band energies (22 atoms, 3×3×3 k-mesh, bands at 2 k-points, spin-polarised): 58 s on 16 vCPUs (AMD EPYC).", "PBEsol+U single point, 2 runs (22 atoms, 2×2×2 k-mesh, spin-polarised): 6 to 8 s each on 4 vCPUs.", "PBEsol+U search for the lowest filling of the orbitals (22 atoms, 2×2×2 k-mesh, spin-polarised, light settings): 31 s on 4 vCPUs (AMD EPYC 9R45).", "HSE06 single point with band energies (22 atoms, 3×3×3 k-mesh, bands at 2 k-points, spin-polarised): 81 s on 16 vCPUs (AMD EPYC).", "Together these used 493 vCPU-hours.", "These runs were for 8 cuts of its faces together."]}}